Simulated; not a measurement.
{"material": "Au(001) on KCl(001) (rock salt structure)", "family": "metal films on oxides and halides", "design": {"metal": "Au(001)", "substrate": "KCl(001)"}, "interface": "Au(001) on KCl(001) (rock salt structure)", "metal_structure": "fcc", "model": "A clean film on a clean face, at 0 K. It is strained to a common cell with at least six of its atoms to a layer, and never to a smaller one or a multiple of that, even where the two lattices match, so it usually meets the face at many different sites. The work of adhesion is the work to part them, or twice the metal's surface energy if that is less. The contact angle follows from it by the Young–Dupré equation.", "method": "r²SCAN+rVV10 with PAW, in the DFT code. The learned potential PET-MAD searched for the face's reconstruction and the film's placing, and DFT relaxed the lowest that it found, with the ceramic's lower half held and the film's outer layers rigid. There is no dipole correction. Each material's crystal, the ceramic's surface energy and the metal's were calculated once beforehand, and aren't among this design's timed runs. The crystals are from the DFT code, and a surface energy whose method isn't given above is from the DFT code.", "check_against_measurements": {"summary": "The work of adhesion was compared with published wetting, mostly read at second hand (Harding 1970, Ogino 1973, Li 1992, Gladkikh 2015, and others). Nearly all is of liquid drops, whose works were divided by 0.78, the median ratio of the liquids' measured tensions to the calculated surface energies. On 46 pairs, changes were 0.73 J/m² off, against 0.84 for predicting none, but changes of substrate alone were no better than predicting none, and Fe, Co and Ni on silica came out about 1 J/m² too low. So the least change is supported only for a change of metal. A single contact angle, fitted to all pairs, does better, at 0.60. Pairs that reacted in the laboratory were left out, though some are allowed here, such as Ti on MgO. The angle was not scored, and the height and the barrier are unchecked. Three pairs that were found later, on Y₂O₃ and BaTiO₃, were missed by 0.4 to 0.6 J/m², and leave those figures nearly as they are. Only 16 of the listed crystals were compared, so the rest are unchecked, as are films of Sb, Bi and compounds.", "properties": {"work of adhesion": {"bar": "missed, with an error in a change of 0.73 J/m² where at most 0.45 was allowed, and 73% of signs right where 80% were needed", "least_change_taken_as_resolved": "0.8 J/m²"}}, "failed": {"a work of adhesion's change between two substrates": "an error in a change of 0.68 J/m², against a bar of 0.45 and 0.60 for predicting no change"}}, "work_of_adhesion_J_per_m2": 0.43, "work_to_part_J_per_m2": 0.43, "work_to_part_before_sides_relax_J_per_m2": 0.45, "work_to_part_by_PET_MAD_J_per_m2": 0.16, "given_back_as_sides_relax_J_per_m2": {"film": 0.02, "ceramic": 0.0}, "contact_angle_degrees": 133, "metal_surface_energy_J_per_m2": 1.39, "ceramic_surface_energy_mean_of_both_faces_J_per_m2": 0.21, "first_layer_above_highest_ceramic_atom_angstrom": 2.95, "first_layer_to_nearest_ceramic_atom": {"Au–K": {"least_angstrom": 3.17, "mean_angstrom": 3.47, "film_atoms": 9, "film_atoms_near_the_least": 6, "near_means_within_angstrom": 0.35}, "Au–Cl": {"least_angstrom": 2.93, "mean_angstrom": 3.5, "film_atoms": 9, "film_atoms_near_the_least": 4, "near_means_within_angstrom": 0.35}}, "in_the_top_angstrom_of_a_cell_of_the_bare_face": "1 Cl and 1 K", "area_angstrom2": 77.8, "film_principal_strains": [0.0138, 0.0138], "angle_as_laid_between_film_shortest_in_plane_bond_and_face_shortest_repeat_degrees": 0.0, "k_mesh": [3, 3, 1], "electron_barrier_with_HSE06_edges_eV": 3.35, "ceramic_HSE06_gap_on_its_mesh_eV": 6.6, "barrier_range_over_the_middle_atoms_eV": 0.09, "barrier_definition": "The bulk's HSE06 conduction edge, lined up on the electrostatic potential at the slab's middle atoms, less the slab's r²SCAN+rVV10 Fermi level. The range is the span of those atoms' line-ups. That span is between single sites of a thin, relaxed slab, and isn't the mean's error. In 173 test designs the innermost atoms alone moved the mean by at most about 0.25 eV.", "structure_relaxed_by_PET_MAD": {"cell_angstrom": [[8.818, 0.0, 0.0], [0.0, 8.818, 0.0], [0.0, 0.0, 26.533]], "elements": ["K", "K", "K", "K", "Cl", "Cl", "Cl", "Cl", "K", "K", "K", "K", "Cl", "Cl", "Cl", "Cl", "K", "K", "K", "K", "Cl", "Cl", "Cl", "Cl", "Au", "Au", "Au", "Au", "Au", "Au", "Au", "Au", "Au", "Au", "Au", "Au", "Au", "Au", "Au", "Au", "Au", "Au", "Au", "Au", "Au", "Au", "Au", "Au", "Au", "Au", "Au", "Au", "Au", "Au", "Au", "Au", "Au", "Au", "Au", "Au"], "positions_angstrom": [[2.206, 2.204, 5.518], [2.206, 6.613, 5.518], [6.615, 2.204, 5.518], [6.615, 6.613, 5.518], [0.0, 0.0, 5.5], [0.0, 4.409, 5.5], [4.409, 0.0, 5.5], [4.409, 4.409, 5.5], [0.0, 0.0, 8.635], [0.0, 4.409, 8.635], [4.409, 0.0, 8.635], [4.409, 4.409, 8.635], [2.204, 2.204, 8.635], [2.204, 6.613, 8.635], [6.613, 2.204, 8.635], [6.613, 6.613, 8.635], [2.228, 2.178, 11.792], [2.225, 6.595, 11.805], [6.644, 2.173, 11.759], [6.642, 6.591, 11.792], [0.037, -0.033, 11.775], [0.039, 4.398, 11.808], [4.423, -0.036, 11.808], [4.419, 4.403, 11.848], [9.719, 10.865, 14.953], [9.719, 7.942, 14.853], [9.718, 13.791, 14.831], [6.795, 10.866, 15.027], [6.797, 7.94, 14.951], [6.797, 13.795, 14.939], [12.683, 10.863, 14.939], [12.688, 7.942, 14.829], [12.687, 13.79, 14.801], [11.206, 12.362, 16.906], [11.206, 9.365, 16.918], [11.21, 6.445, 16.818], [8.282, 12.354, 16.957], [8.281, 9.373, 16.963], [8.288, 6.45, 16.919], [5.298, 12.356, 16.948], [5.301, 9.371, 16.956], [5.291, 6.448, 16.904], [9.732, 10.862, 18.983], [9.732, 7.923, 18.983], [9.732, 13.801, 18.983], [6.793, 10.862, 18.983], [6.793, 7.923, 18.983], [6.793, 13.801, 18.983], [12.671, 10.862, 18.983], [12.671, 7.923, 18.983], [12.671, 13.801, 18.983], [11.202, 12.332, 21.033], [11.202, 9.392, 21.033], [11.202, 6.453, 21.033], [8.262, 12.332, 21.033], [8.262, 9.392, 21.033], [8.262, 6.453, 21.033], [5.323, 12.332, 21.033], [5.323, 9.392, 21.033], [5.323, 6.453, 21.033]]}, "structure_relaxed_by_DFT": {"cell_angstrom": [[8.818, 0.0, 0.0], [0.0, 8.818, 0.0], [0.0, 0.0, 26.533]], "elements": ["K", "K", "K", "K", "Cl", "Cl", "Cl", "Cl", "K", "K", "K", "K", "Cl", "Cl", "Cl", "Cl", "K", "K", "K", "K", "Cl", "Cl", "Cl", "Cl", "Au", "Au", "Au", "Au", "Au", "Au", "Au", "Au", "Au", "Au", "Au", "Au", "Au", "Au", "Au", "Au", "Au", "Au", "Au", "Au", "Au", "Au", "Au", "Au", "Au", "Au", "Au", "Au", "Au", "Au", "Au", "Au", "Au", "Au", "Au", "Au"], "positions_angstrom": [[2.206, 2.204, 5.518], [2.206, 6.613, 5.518], [6.615, 2.204, 5.518], [6.615, 6.613, 5.518], [0.0, 0.0, 5.5], [0.0, 4.409, 5.5], [4.409, 0.0, 5.5], [4.409, 4.409, 5.5], [0.0, 0.0, 8.635], [0.0, 4.409, 8.635], [4.409, 0.0, 8.635], [4.409, 4.409, 8.635], [2.204, 2.204, 8.635], [2.204, 6.613, 8.635], [6.613, 2.204, 8.635], [6.613, 6.613, 8.635], [2.212, 2.19, 11.728], [2.209, 6.609, 11.724], [6.626, 2.193, 11.718], [6.629, 6.606, 11.728], [0.027, -0.026, 11.755], [0.035, 4.417, 11.78], [4.401, -0.035, 11.782], [4.396, 4.423, 11.802], [9.728, 10.863, 14.812], [9.716, 7.934, 14.692], [9.714, 13.797, 14.66], [6.785, 10.864, 14.885], [6.787, 7.922, 14.811], [6.785, 13.806, 14.793], [12.662, 10.865, 14.793], [12.67, 7.935, 14.657], [12.668, 13.799, 14.627], [11.2, 12.374, 16.705], [11.2, 9.361, 16.719], [11.203, 6.448, 16.63], [8.277, 12.357, 16.75], [8.275, 9.375, 16.757], [8.288, 6.45, 16.72], [5.29, 12.36, 16.742], [5.292, 9.372, 16.749], [5.275, 6.45, 16.704], [9.726, 10.863, 18.72], [9.726, 7.923, 18.72], [9.726, 13.802, 18.72], [6.787, 10.863, 18.72], [6.787, 7.923, 18.72], [6.787, 13.802, 18.72], [12.665, 10.863, 18.72], [12.665, 7.923, 18.72], [12.665, 13.802, 18.72], [11.196, 12.332, 20.77], [11.196, 9.393, 20.77], [11.196, 6.454, 20.77], [8.256, 12.332, 20.77], [8.256, 9.393, 20.77], [8.256, 6.454, 20.77], [5.317, 12.332, 20.77], [5.317, 9.393, 20.77], [5.317, 6.454, 20.77]]}, "run_times": ["search of a film's placings with PET-MAD (60 atoms): 34 s on 16 vCPUs (Intel Xeon).", "r²SCAN+rVV10 relaxation of a slab, 5 runs (24 to 60 atoms): 27 to 101 s each on 16 vCPUs (AMD EPYC).", "r²SCAN+rVV10 relaxation of a joined cell (60 atoms): 114 s on 16 vCPUs (AMD EPYC).", "r²SCAN+rVV10 relaxation of a bare slab, 2 runs (24 atoms): 28 to 39 s each on 16 vCPUs (AMD EPYC).", "r²SCAN+rVV10 relaxation of a bare film in the DFT code, 2 runs (36 atoms): 90 to 175 s each on 16 vCPUs (AMD EPYC, Intel Xeon).", "r²SCAN+rVV10 single point of a crystal (2 atoms): 4 s on 16 vCPUs (AMD EPYC).", "HSE06 single point of a crystal (2 atoms): 28 s on 16 vCPUs (Intel Xeon).", "r²SCAN+rVV10 single point of a joined cell (60 atoms): 35 s on 16 vCPUs (AMD EPYC)."]}